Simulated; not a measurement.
{"formula": "FrNiGaF6", "space_group": "Imma", "property": "relaxed structure and formation energy", "method": {"name": "r²SCAN+U (U = 2.4 eV on Ni)", "program": "dft", "known_error": "On oxides and halides with a U in our tests, it missed measured formation enthalpies by 0.03 eV per atom and volumes by 1% on average."}, "notes": ["DFT took every step of the relaxation. No distortion of lower symmetry was looked for, except any that an order of spins or orbitals brings, so the crystal may be unstable against one.", "The values with spin–orbit coupling rest on a further run, with no atom moved and the spins started along c. All the others leave it out.", "The hull is built from a list of measured and predicted phases of these elements, in the same method. Most of those were relaxed by a learned potential and then loosely by DFT, which in a few left the potential's cell as it was.", "The energies of the metals with a U, and of O₂, F₂ and Cl₂, each have a shift that is fitted to measured formation enthalpies.", "In our tests on fluorides of Cr and Co, the method favoured the metal's higher valence by about 0.2 eV per metal atom, which bears on the energy above the hull.", "A label such as F1 counts that element's sites, in the structure's order.", "Our list of phases has no other structure of this formula, so none was compared.", "Nearly all the compounds of Fr from which the hull is built are copies of like elements' compounds, so a missing competing phase is likelier than usual.", "Francium has no stable isotope, so this crystal is radioactive.", "In our tests on five chlorides and bromides, the gap in r²SCAN with a U was up to 1.5 eV too narrow. We have tested no fluoride, whose gap may be several eV too narrow.", "r²SCAN+U can choose the wrong magnetic order, or give one to a crystal that really has none."], "values": {"formation_energy_eV_per_atom": -2.811, "energy_above_hull_meV_per_atom": 0, "band_gap_eV": 4.83, "gap_is_direct": true, "least_direct_gap_eV": 4.83, "density_g_per_cm3": 5.64, "volume_Å3_per_atom": 15.22, "magnetic_order": "antiferromagnetic", "kind_of_order_is_decided_in_this_method": true, "net_moment_μB_per_formula_unit": 0.0, "formation_energy_with_spin_orbit_eV_per_atom": -2.81, "band_gap_with_spin_orbit_eV": 4.79, "dimensions_of_bonding": 3, "is_polar": false, "nearest_neighbours_Å": {"Ga–F": 1.87, "Ni–F": 1.97, "Fr–F": 3.07}, "neighbours": {"Fr": "18 F (6 at 3.07 to 3.27 and 12 at 3.68 to 3.71 Å)", "Ni": "6 F (2 at 1.97 and 4 at 2.02 Å) [NiF₆ octahedron]", "Ga": "6 F (4 at 1.87 and 2 at 1.93 Å) [GaF₆ octahedron]", "F1": "2 Ni at 1.97 Å (135° apart) and 1 Fr at 3.07 Å", "F2": "2 Ga at 1.93 Å (143° apart) and 1 Fr at 3.27 Å", "F3": "1 Ga at 1.87 Å, 1 Ni at 2.02 Å (Ga–F–Ni 138°) and 3 Fr (1 at 3.18, 1 at 3.68 and 1 at 3.71 Å)"}, "shortest_distances_of_other_pairs_Å": {"Ni–Ni": 3.64, "Ni–Ga": 3.64, "Ga–Ga": 3.65}, "lowest_mixture_of_other_formulas": [{"formula": "FrGaF4", "space_group": "P-62m", "share_of_atoms": 0.667, "formation_energy_eV_per_atom": -3.007, "structure_is_by_analogy": true}, {"formula": "NiF2", "space_group": "P4_2/mnm", "share_of_atoms": 0.333, "formation_energy_eV_per_atom": -2.309, "structure_is_from": "the Materials Project"}], "energy_above_that_mixture_meV_per_atom": -37}, "structure": {"cell": {"a": 7.288, "b": 7.301, "c": 10.297}, "sites": [["Fr", "4e", 0, 0.25, 0.6225], ["Ni", "4c", 0.25, 0.25, 0.25], ["Ga", "4a", 0, 0, 0], ["F", "4e", 0, 0.25, 0.3239], ["F", "4e", 0, 0.25, 0.9399], ["F", "16j", 0.1839, 0.05, 0.1221]], "relaxed_in": "r²SCAN+U (U = 2.4 eV on Ni)", "before_relaxation": {"source": "a guess, made by putting other elements into another crystal's structure, with its cell estimated from like compounds, by learned potentials and a fit to DFT's volumes", "space_group": "Imma", "cell": {"a": 7.283, "b": 7.346, "c": 10.335}, "sites": [["Fr", "4e", 0, 0.25, 0.619], ["Ni", "4c", 0.25, 0.25, 0.25], ["Ga", "4a", 0, 0, 0], ["F", "4e", 0, 0.25, 0.3263], ["F", "4e", 0, 0.25, 0.938], ["F", "16j", 0.1866, 0.0494, 0.1228]]}}, "notes_on_the_results": {"notes": ["Through its 6 F, Ni shares corners with 2 Ni (Ni–F–Ni 135°) and 4 Ga. Through its 6 F, Ga shares corners with 4 Ni and 2 Ga (Ga–F–Ga 143°). That count leaves out Fr.", "The formation energy is relative to bcc Fr (a calculated form, as the solid has never been made), Ni's fitted energy, α-Ga and F₂'s fitted energy.", "The relaxed crystal is itself among the listed phases, one built by analogy with a form of CsNiGaF₆.", "Occupations of the d shells' natural orbitals, out of 1 for each spin, with U = 2.4 eV on Ni: Ni, majority 1.00 × 5 and minority 1.00 × 3, 0.11, 0.09.", "The band gap is direct, at Γ."]}, "run_times": {"relaxation_and_ground_state": ["r²SCAN+U single point, 6 runs (18 atoms): from 20 s (48 k-points, light settings) to 60 s (45 k-points, spin-polarised) on 4 vCPUs (Intel Xeon), summing to 4.0 min.", "r²SCAN+U single point, 8 runs (spin-polarised): from 10 s to 35 s (both of those: 36 atoms, 24 k-points, light settings) on 16 vCPUs, summing to 3.2 min.", "r²SCAN+U relaxation (18 atoms, 45 k-points, spin-polarised, 5 steps): 53 s on 16 vCPUs (Intel Xeon).", "r²SCAN+U single point with band energies, 2 runs (18 atoms, 5×5×5 k-mesh, spin-polarised): 48 s (bands at 13 k-points) and 59 s (bands at 77 k-points) on 16 vCPUs (Intel Xeon).", "r²SCAN+U single point with band energies (18 atoms, 3×3×3 k-mesh, bands at 11 k-points, spin-polarised): 53 s on 4 vCPUs (Intel Xeon).", "r²SCAN+U+SOC single point with band energies (18 atoms, 3×3×3 k-mesh, bands at 11 k-points): 1.9 min on 16 vCPUs (Intel Xeon).", "Together these used 2.4 vCPU-hours."]}}